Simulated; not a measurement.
{"property": "binding energies and charge levels of a defect pair", "host": "silicon", "formula": "Si", "space_group": "Fd-3m", "defect": "Se on a site of Si next to an interstitial N", "symbol": "Se_Si–N_i", "method": "The defects' values and the gaps are calculated by DFT, and not measured. The main ones are the hybrid HSE06's, with r²SCAN's beside them where those were obtained. The program is the DFT code, a plane-wave PAW code, at 420 eV, with one mean-value k-point in each supercell. In every functional the cell is held at r²SCAN's lattice, and the host's sites and the distances between them are r²SCAN's. At each charge r²SCAN relaxed many starts in the small cell (sites, bonds made or broken, spins and random moves), and the best of those in the main cell. HSE06 then relaxed the best few at the charges that might be stable, with further starts where a carrier might settle on one atom. In the main cell the lowest states' energies add r²SCAN's change from that k-point to a 2×2×2 mesh. Charged cells have Kumagai and Oba's correction (Phys. Rev. B 89, 195205), by our own code, with the static permittivity. Band edges are the perfect crystal's in the same functional, a hybrid's from a coarse mesh plus r²SCAN's change to a fine one, and they aren't shifted to the measured gap. As a check of the size, r²SCAN's lowest structures were relaxed again in the large cell. There is no spin–orbit coupling, dispersion term or vibrational energy. Each run's spin is collinear and fixed. Open shells with no net spin were tried only on dangling bonds in a covalent crystal, or where some moments had turned over by themselves. Holes on separate anions were mostly tried only with parallel spins, so their net spin is undecided.", "known_error": "Against 60 measured levels of pairs, most of them in Si and none a deep one in an oxide, this method's HSE06 missed by 0.09 eV on average and by at most 0.42, so close levels or spins may be in the wrong order, and 14 of the 60 came out metastable or at or beyond a band's edge. Against 18 measured binding energies HSE06 missed by 0.21 eV on average and by at most 0.74, nearly always binding too strongly. Other functionals' values weren't checked against measurements. Levels in wide-gap oxides and nitrides are probably less sure, since they move with the share of exact exchange. The large cell moved about 95% of r²SCAN's levels and bindings by 0.09 eV or less, though it tends to move a layered host's further. Searching 61 defects again, with three times the random moves, found a lower state in HSE06 for 5 of them, by 0.2 to 0.5 eV, and at 7 of 183 stable charges.", "definitions": "The two parts are nearest neighbours of their kinds of site, and an interstitial lies beside its partner or on an atom beside it. A binding energy is the separate parts' energy less the pair's, so it's positive where they attract. At a fixed charge the parts share it in the cheapest way that their counted states allow, which may leave a hole (h⁺) or an electron (e⁻) to the crystal. At a given Fermi level each has its own stable charge, and electrons come and go at that level. A neutral defect is the lowest of its neutral state and its charged ones with their carriers given to the crystal, at the band's edge or self-trapped. Each charge has the lowest sites, shape and spin that were found for it, so a level may join states on unlike sites. Levels are thermodynamic. Stable charges, structures and unlabelled values are HSE06's. A level at or just beyond an edge is of a localised state, and may lie inside the real gap, above all where HSE06's is too narrow. Another functional's values are for the same charges, from its own valence band, and may lie outside its own gap. They're left out where no such state was obtained in it, or its lowest isn't counted. A state isn't counted if a carrier has over 30% of its weight spread on the far half of the atoms, so shallow, hydrogen-like levels are missing, and such a donor or acceptor shows as charged across the gap. Nor is one in which the host breaks down at an extreme charge, by joining its anions with more holes than the parts bring or by further atoms leaving their sites, though most that have a milder charge's shape do count, as do most pairs with v_O at +2. Such states weren't searched in full. A state's energy is its cell's less the perfect cell's, with its electrons exchanged at the valence band's top and no reservoir for its atoms. Its nearest atoms are in Å from its middle. An atom's moment is the spin in its share of the cell, which can be a neighbour's dangling bond's. A small v is a vacancy.", "notes_with_values_in_HSE06_unless_they_name_another_method": [], "band_gap_eV": {"HSE06": 1.14, "r2SCAN": 0.77}, "binding_energies": {"at_fixed_charge": [{"reaction": "Se_Si(+1) + N_i(0) → Se_Si–N_i(+1)", "binding_eV": {"HSE06": 1.69, "r2SCAN": 1.55, "r2SCAN_in_the_large_cell": 1.54}}], "by_fermi_level_in_HSE06": [{"fermi_level": "the valence band's top", "reaction": "Se_Si(+2) + N_i(+1) + 2 e⁻ → Se_Si–N_i(+1)", "binding_eV": {"HSE06": 0.65}}, {"fermi_level": "mid-gap", "reaction": "Se_Si(+1) + N_i(0) → Se_Si–N_i(+1)", "binding_eV": {"HSE06": 1.69}}, {"fermi_level": "the conduction band's bottom", "reaction": "Se_Si(0) + N_i(-1) → Se_Si–N_i(+1) + 2 e⁻", "binding_eV": {"HSE06": 1.17}}], "between_neutral_defects_in_HSE06": {"binding_eV": {"HSE06": 1.45}, "with_their_carriers_in_the_crystal": ["Se_Si–N_i(+1)"]}}, "stable_charges_in_HSE06": [1], "charge_transition_levels": [], "parts_alone": {"Se_Si": {"stable_charges_in_HSE06": [2, 1, 0], "charge_transition_levels": [{"transition": "(+2/+1)", "above_valence_band_eV": {"HSE06": 0.54, "r2SCAN": 0.22, "r2SCAN_in_the_large_cell": 0.22}, "below_conduction_band_in_HSE06_eV": 0.61}, {"transition": "(+1/0)", "above_valence_band_eV": {"HSE06": 0.9, "r2SCAN": 0.58, "r2SCAN_in_the_large_cell": 0.57}, "below_conduction_band_in_HSE06_eV": 0.24}]}, "N_i": {"stable_charges_in_HSE06": [1, 0, -1], "charge_transition_levels": [{"transition": "(+1/0)", "above_valence_band_eV": {"HSE06": 0.5, "r2SCAN": 0.23, "r2SCAN_in_the_large_cell": 0.24}, "below_conduction_band_in_HSE06_eV": 0.65}, {"transition": "(0/-1)", "above_valence_band_eV": {"HSE06": 0.86, "r2SCAN": 0.58, "r2SCAN_in_the_large_cell": 0.57}, "below_conduction_band_in_HSE06_eV": 0.28}]}}, "states": [{"method": "HSE06, with r²SCAN's change to the finer mesh in its energy", "charge": 3, "stable_for_fermi_levels_eV": null, "net_spin_μB": 0, "structure": "One N lies between the sites, with 3 Si at 1.70 to 1.81 Å. One Se lies on a 4-fold site of Si, with 4 Si at 2.47 to 2.98 Å. Those two atoms are 3.97 Å apart.", "energy_eV": {"HSE06": -5216.472}, "of_which_Kumagai_Oba_correction_eV": 1.033}, {"method": "HSE06, with r²SCAN's change to the finer mesh in its energy", "charge": 1, "stable_for_fermi_levels_eV": [0.0, 1.14], "net_spin_μB": 0, "structure": "One N lies between the sites, with 3 Si at 1.71 to 1.76 Å. One Se lies on a 4-fold site of Si, with 4 Si at 2.40 to 3.08 Å. Those two atoms are 4.50 Å apart. Of the host's other atoms, these have drawn apart: Si–Si from 2.36 to 3.15 Å.", "energy_eV": {"HSE06": -5217.486}, "of_which_Kumagai_Oba_correction_eV": 0.142, "nearest_atoms": ["N 1.54 -1.54 -0.57", "Se -1.54 1.54 0.57", "Si 2.69 -2.69 -1.10", "Si 1.04 -1.04 1.01", "Si 0.33 -0.33 -1.00", "Si -2.93 2.94 -0.80", "Si -0.09 2.90 1.99", "Si -2.89 0.09 2.00", "Si 1.29 -4.10 -2.29", "Si 4.11 -1.29 -2.29"]}, {"method": "HSE06", "charge": 0, "stable_for_fermi_levels_eV": null, "net_spin_μB": 1, "structure": "One N lies between the sites, with 2 Si at 1.61 to 1.65 Å. One Se lies 0.31 Å from a 4-fold site of Si, with 4 Si at 2.39 to 2.56 Å and 1 N at 2.81 Å. Those two atoms are 2.81 Å apart. Its largest moments, in μB, are 0.16 on Si and 0.15 on Si.", "energy_eV": {"HSE06": -5215.847}, "of_which_Kumagai_Oba_correction_eV": 0}, {"method": "HSE06", "charge": -1, "stable_for_fermi_levels_eV": null, "net_spin_μB": 0, "structure": "One N lies between the sites, with 2 Si at 1.61 to 1.65 Å. One Se lies 0.34 Å from a 4-fold site of Si, with 4 Si at 2.40 to 2.59 Å and 1 N at 2.84 Å. Those two atoms are 2.84 Å apart.", "energy_eV": {"HSE06": -5214.649}, "of_which_Kumagai_Oba_correction_eV": 0.036}], "search": {"charges_tried": [-3, -2, -1, 0, 1, 2, 3], "r2SCAN_relaxations_in_the_small_cell": 456, "r2SCAN_relaxations_in_the_main_cell": 40, "HSE06_relaxations": 7}, "host_crystal": {"lattice": "relaxed in r²SCAN", "primitive_cell_Å": ["0.0000 2.7221 -2.7221", "-2.7221 -2.7221 0.0000", "0.0000 2.7221 2.7221"], "atoms_Å": ["Si -2.0415 0.6805 -2.0416", "Si -0.6805 2.0416 2.0416"], "static_permittivity_in_r2SCAN_xx_yy_zz": [11.7, 11.7, 11.7], "supercells": {"small": {"atoms": 64, "nearest_image_Å": 10.9}, "main": {"atoms": 216, "nearest_image_Å": 16.3, "matrix": [[-3, -6, -3], [-3, 0, 3], [-3, 0, -3]], "k_point": [0.23, -0.23, -0.25]}, "large": {"atoms": 512, "nearest_image_Å": 21.8}}}, "run_times": ["search of many r²SCAN relaxations, four at a time, in the small cell, 11 runs (64 to 65 atoms): 690 to 1,244 s each on 16 vCPUs (AMD EPYC).", "r²SCAN relaxation, in the main cell, 41 runs: 70 to 623 s each on 8 vCPUs (AMD EPYC, Intel Xeon).", "HSE06 band edges, in the primitive cell (2 atoms): 7 s on 32 vCPUs (AMD EPYC).", "r²SCAN band edges, in the primitive cell, 2 runs (2 atoms): 6 to 14 s each on 32 vCPUs (AMD EPYC).", "HSE06 relaxation, in the main cell, 8 runs: 7 to 18 s each on one H100.", "r²SCAN single point, in the main cell on 2×2×2 k-points, 15 runs: 87 to 317 s each on 16 vCPUs (AMD EPYC).", "r²SCAN single point, in the main cell, 4 runs: 65 to 163 s each on 8 vCPUs (AMD EPYC, Intel Xeon).", "r²SCAN relaxation, in the large cell: 113 s on 32 vCPUs (AMD EPYC).", "r²SCAN relaxation, in the large cell, 3 runs: 9 to 16 s each on one H100."]}